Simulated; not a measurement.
{"formula": "La8Ge3Te4S", "space_group": "R-3m", "property": "Bader charges", "method": {"name": "r²SCAN+rVV10, with Bader's analysis of the density", "program": "our DFT code", "known_error": "In our tests on over 100 crystals, our DFT code's and VASP's mean charges of an element differed by 0.01 e in the median, and by about 0.3 e at most, in perchlorates, where our DFT code's match a calculation with all the electrons."}, "notes": ["A Bader charge is not an oxidation state: in a salt it's usually smaller, and in an alloy it also counts how the atoms share the space.", "Our own script averages the atoms' charges, and gives any maximum of the density on a bond between two like atoms of a non-metal or metalloid to those atoms.", "Electrons between the atoms, as in an electride, count as an atom's unless the density has a maximum there.", "The values leave out spin–orbit coupling."], "values": {"mean_charges_e": {"La": 1.57, "Ge": -1.9, "Te": -1.33, "S": -1.49}, "mean_basin_volumes_Å3": {"La": 24.2, "Ge": 37.0, "Te": 42.7, "S": 31.6}}, "structure": {"cell": {"a": 8.877, "c": 22.302}, "sites": [["La", "6c", 0, 0, 0.2421], ["La", "18h", 0.1656, 0.8344, 0.0923], ["Ge", "9d", 0.5, 0, 0.5], ["Te", "3a", 0, 0, 0], ["Te", "9e", 0.5, 0, 0], ["S", "3b", 0, 0, 0.5]], "relaxed_in": "r²SCAN+rVV10", "starting_structure": "a calculated one from the Alexandria database"}, "ground_state": {"method": "r²SCAN+rVV10", "program": "our DFT code", "energy_above_hull_meV_per_atom": 2, "magnetic_order": "none"}, "run_times": {"this_property": ["Our DFT code, r²SCAN+rVV10 single point with Bader charges (16 atoms, 432 k-points): 36 s on 16 vCPUs (AMD EPYC)."]}}